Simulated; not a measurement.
{"defect": "a vacancy of O", "place": "0.1 Å into the amorphous InGaZn₄O₇ from interface 2, amorphous InGaZn₄O₇ over amorphous HfO₂", "stack": "amorphous HfO₂ on amorphous InGaZn₄O₇", "series": ["the O vacancy in a stack of amorphous HfO₂ on amorphous InGaZn₄O₇, by its depth at interface 2, amorphous InGaZn₄O₇ over amorphous HfO₂"], "model": "The clean cell has 263 atoms and is 11.0 × 11.0 Å in the plane. It repeats 14 Å of amorphous InGaZn₄O₇ and 12 Å of amorphous HfO₂, with no vacuum. The periodic stack has 14 Å of amorphous InGaZn₄O₇ and 12 Å of amorphous HfO₂, with two abrupt interfaces and no hydrogen. Both glasses were melted and quenched together, with walls to keep their cations from mixing, on the learned potential NEP89, and then annealed on the learned potential PET-MAD, while a restraint kept the layers from polarising along the normal. This one was chosen from 10 that r²SCAN relaxed, by their energies, gaps, built-in fields and odd coordinations. r²SCAN aged it by keeping whichever of 560 local disturbances lowered it, and relaxed its atoms and its period at a fixed area. It is one model of many possible local structures.", "method": "Plane-wave PAW DFT in our DFT code, with waves that fade out about a cutoff of 510 eV and end at 561, the one k-point (¼, ¼, ¼) and 0.01 eV of Gaussian smearing. The meta-GGA r²SCAN and the screened hybrid HSE06 each relaxed all the atoms, at a fixed lattice. The learned potential PET-MAD, which knows no charge, relaxed 42 starts near this site and proposed 12 forms. Rough neutral single points, and then the relaxed states' orbitals, suggested which charges could be stable with the Fermi level between about -0.2 and 4.1 eV on HSE06's scale below. No charge past ±4 was tried, nor past ±2 in a cell that differs from the clean one only by an O atom or an added H. r²SCAN relaxed the likeliest forms, and some that were built by rule, with the charge +2 or 0. In each charge that it held, it also relaxed any new form among the lowest two that another learned potential found from those forms and 32 or more distortions. That search had two rounds, whose starts and forms are counted together, repeats included. The second had more and other distortions, and handed up to twice as many forms to r²SCAN. HSE06 relaxed the lowest of them and further starts, with the charge +2 or 0. Each charge's lowest state was then solved again, in every functional, with a free spin and a search for lower electronic states. A charge counts only if it stays at the defect. Its periodic images are removed by this study's own solution of Komsa and Pasquarello's model, with a Gaussian charge and a fitted dipole between layers of calculated permittivity, lined up at the far atoms. As a check, HSE06 relaxed each state again in a cell of twice the area, without that search. A layer's band edges are calculated apart, in the same functional on a k-mesh, and lined up by the potential at its inner atoms. They are the bulk material's, and lack a thin layer's confinement, though a monolayer's are those of the lone sheet. A crystal's have r²SCAN's shift from spin–orbit coupling, which nothing else has, and a glass's lie in the tails of its bands. No energy has vibrations or temperature.", "known_errors": "Against 10 measured levels of dangling bonds at Si and SiC under SiO₂, HSE06 was 0.58 eV off on average (28% of the gap). That failed our check, as it did no better between like cases than predicting no change. On Si its +1/0 levels were on average 0.31 eV too low (28%), and its 0/−1 levels 0.13 eV too high (12%). On SiC those of a C adatom over a second-layer C, which may not be the measured centre, were 2.01 eV too high (62%). Against 46 measured levels of main-group defects in bulk crystals, placed in the middle of such stacks' channels, HSE06 gave a value for 43, and was 0.13 eV off on average (7% of the gap). That missed our marks, but beat predicting no change between like cases. Against 24 measured levels of transition metals placed likewise, HSE06 was 0.18 eV off on average (13% of the gap). That passed our check. Against 9 measured levels in insulators, which are less surely assigned, HSE06 gave a value for 7, and was 0.54 eV off on average (8% of the insulator's calculated gap), mostly too low. That missed our marks, but beat predicting no change between like cases. Against 36 measured valence offsets at insulators, HSE06 was 0.73 eV off on average (36% of their size), mostly too low. That missed our marks, but beat predicting no change between like cases. HSE06's isotropic hyperfine couplings were a median of 22% from 9 measured ones. That missed our marks, but beat predicting no change between like cases. A 4×4 k-mesh moved r²SCAN's formation energies of seven defects by up to 0.03 eV (about 1%) in a stack on Si that is 12 Å wide, and a Si vacancy's by 0.18 eV (about 5%) in one of 11 Å. The search for forms had one round unless the method says two, and it can miss a lower one, above all in a glass. After one round, a harder search put some charge over 0.1 eV lower in r²SCAN in 18 of 70 random defects, by 0.55 eV on average (19% of those formation energies) and up to 1.3. After two, a third round did so in 8 of 50 others, by 0.47 eV on average (23% of those formation energies) and up to 1.0. A state with fewer than two unpaired electrons had our DFT code's light search for lower electronic states, and its standard one lowered none of 180 such states. In 139 defects, VASP's r²SCAN levels on the same structures differed by 0.02 eV on average (0.8% of the first layer's HSE06 gap).", "notes": ["No vacancy was annealed. An ionic glass can close up around an ionised one, so charge +2 may reach lower forms, which would raise its levels. In two bulk cells of amorphous IGZO, anneals gained 0.5 to 0.9 eV, though much of that may have been the glass's own ageing.", "None of the other charges that were tried gave HSE06 a deep level in that range. This cell can't show a shallow level."], "conventions": "Edges, levels and orbitals count from each functional's own valence edge of amorphous InGaZn₄O₇, where that layer comes nearest to the defect. A formation energy has the Fermi level there, and exchanges atoms with O₂ molecules. Atoms keep their numbers in the clean stack. The near atoms' places count from the defect's centre, with z across the layers. Each is at its periodic image nearest that, so a bond may cross the cell's edge. An IAO charge is an atom's charge in our DFT code's intrinsic atomic orbitals.", "the_site_in_the_clean_stack_in_HSE06": {"atoms": [{"atom": "O188", "bonds_angstrom": ["Hf 1.963", "Zn 2.018", "Hf 2.053"], "bond_angles_degrees": [96.9, 121.1, 135.9], "iao_charge": -0.91}], "distances_between_its_neighbours_angstrom": [2.98, 3.5, 3.77]}, "band_edges_eV": {"HSE06": {"amorphous InGaZn₄O₇": {"valence": 0.0, "conduction": 2.47}, "amorphous HfO₂": {"valence": -0.02, "conduction": 5.53}}, "HISS": {"amorphous InGaZn₄O₇": {"valence": 0.0, "conduction": 3.4}, "amorphous HfO₂": {"valence": -0.05, "conduction": 6.3}}, "TASK": {"amorphous InGaZn₄O₇": {"valence": 0.0, "conduction": 2.25}, "amorphous HfO₂": {"valence": -0.2, "conduction": 5.12}}, "r²SCAN": {"amorphous InGaZn₄O₇": {"valence": 0.0, "conduction": 1.32}, "amorphous HfO₂": {"valence": -0.13, "conduction": 4.31}}}, "lowest held charges as the Fermi level rises through the gap of amorphous InGaZn₄O₇": {"HSE06": ["+2"], "HISS": ["+2"], "TASK": ["+2"], "r²SCAN": ["+2"]}, "charge_states": [{"charge": "+2", "formation_energy_eV": {"HSE06": -2.24, "HISS": -2.92, "r²SCAN": -0.2}, "in_HSE06": {"net_spin_moment_mu_B": 0, "atoms": [{"atom": "Hf180", "bonds_angstrom": {"O141": 1.988, "O259": 2.068, "O119": 2.087, "O253": 2.122, "O88": 2.13, "O214": 2.141}, "iao_charge": 1.49, "iao_charge_in_the_clean_stack": 1.44}, {"atom": "Zn42", "bonds_angstrom": {"O198": 1.854, "O259": 1.964, "O193": 1.989}, "bond_angles_degrees": [86.5, 129.3, 136.8], "iao_charge": 1.45, "iao_charge_in_the_clean_stack": 1.48}, {"atom": "Hf148", "bonds_angstrom": {"O263": 2.017, "O209": 2.051, "O214": 2.065, "O226": 2.144, "O197": 2.18, "O207": 2.193}, "iao_charge": 1.5, "iao_charge_in_the_clean_stack": 1.52}, {"atom": "Hf166", "bonds_angstrom": {"O232": 1.927, "O211": 2.073, "O114": 2.116, "O112": 2.144, "O207": 2.198, "O135": 2.265}, "iao_charge": 1.56, "iao_charge_in_the_clean_stack": 1.56}, {"atom": "O214", "bonds_angstrom": {"Hf148": 2.065, "Hf180": 2.141, "Hf160": 2.337}, "bond_angles_degrees": [95.7, 117.1, 135.8], "iao_charge": -0.83, "iao_charge_in_the_clean_stack": -0.82}], "distances_across_the_defect_angstrom": {"Hf180–Zn42": 3.46, "Hf180–Hf148": 3.59, "Zn42–Hf148": 4.21}, "new_bonds_angstrom": {"Ga3–O67": 2.11, "Hf180–O214": 2.14}, "broken_bonds_angstrom": {"Hf166–O214": 2.94}, "largest_move_of_a_host_atom_angstrom": {"within 5 Å": 0.71, "beyond": 0.23}, "included_correction_for_periodic_images_eV": 0.17, "near_atoms_angstrom": {"Hf180": [-0.34, -1.5, -1.38], "Hf148": [1.23, 1.65, -0.65], "O214": [1.18, -0.05, -1.82], "O197": [2.08, 0.25, 0.79], "O259": [-1.24, -1.86, 0.45], "Zn42": [-1.77, -0.32, 1.55], "O253": [-1.99, -0.17, -1.49], "O209": [-0.68, 2.34, -0.96], "O226": [0.72, 2.33, 1.32], "Zn51": [1.01, 0.56, 2.53], "O193": [-0.26, -0.81, 2.75], "O198": [-2.56, 1.34, 1.26], "Zn61": [0.03, -2.58, 1.86], "O141": [1.23, -2.7, -1.54], "Zn38": [-1.12, 2.47, 1.98], "Zn58": [2.91, -1.55, 1.0], "Hf179": [-2.53, 1.8, -1.71], "O119": [-0.83, -1.5, -3.41], "O88": [-1.8, -3.0, -1.78], "O263": [2.97, 2.64, -0.42], "O207": [1.41, 2.82, -2.49], "Hf160": [2.75, -1.6, -2.59], "O112": [0.33, 0.85, -4.79], "Hf166": [2.23, 1.52, -4.07], "O114": [2.3, -0.57, -4.4], "O211": [3.93, 2.25, -3.15], "O232": [1.78, 2.9, -5.34], "O135": [3.95, 0.89, -5.4]}}, "change of HSE06's formation energy in a cell of twice the area, eV": -0.01}], "charges_tried_and_not_held": {"HSE06": {"0": "an electron lay in the stack's own empty states, wholly or in part"}, "r²SCAN": {"0": "an electron lay in the stack's own empty states, wholly or in part"}}, "agreement_of_the_functionals": {"formation_energies_of_one_sign": "1 of 1"}, "run_times": ["r²SCAN relaxation in our DFT code, 9 runs (262 to 263 atoms): 108 to 329 s each on 16 vCPUs (AMD EPYC).", "search of the defect's forms with the learned potential PET-MAD, 2 runs (262 atoms): 216 to 365 s each on 16 vCPUs (AMD EPYC).", "r²SCAN single point with a search for lower states in our DFT code, 2 runs (262 to 263 atoms): 173 to 179 s each on 32 vCPUs (AMD EPYC).", "r²SCAN rough single points on the proposed forms in our DFT code, 2 runs (262 atoms): 88 to 142 s each on 16 vCPUs (AMD EPYC).", "relaxations with a learned potential, and not DFT, 2 runs (262 atoms): 10 to 11 s each on one shared H100.", "HSE06 relaxation in our DFT code, 3 runs (263 to 526 atoms): 42 to 95 s each on one H200.", "HSE06 single point with a search for lower states in our DFT code (263 atoms): 1,211 s on 32 vCPUs (AMD EPYC).", "HSE06 relaxation in our DFT code, 2 runs (262 atoms): 422 to 920 s each on 32 vCPUs (AMD EPYC).", "HSE06 single point with a search for lower states in our DFT code (262 atoms): 64 s on one H100.", "HISS single point with a search for lower states in our DFT code (262 atoms): 86 s on one H100.", "HISS single point with a search for lower states in our DFT code (263 atoms): 1,617 s on 32 vCPUs (AMD EPYC).", "TASK single point with a search for lower states in our DFT code, 2 runs (262 to 263 atoms): 174 to 183 s each on 32 vCPUs (AMD EPYC)."]}